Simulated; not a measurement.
{"formula": "Mg2Ir5AlSi2", "space_group": "P4/mbm", "property": "relaxed structure and formation energy", "method": {"name": "r²SCAN", "program": "our DFT code", "known_error": "On alloys and other crystals with few anions or none in our tests, it missed measured formation enthalpies by 0.05 eV per atom and volumes by 1.5% on average. Its competing phases and elements may have used any of our builds. Put on one zero, their energies agreed within 0.13 meV per atom in nine of ten, but about one magnetic run in fifty ended in another state."}, "notes": ["A learned potential took the relaxation's first steps, and DFT finished it. No distortion of lower symmetry was looked for, except any that an order of spins or orbitals brings, so the crystal may be unstable against one.", "The values with spin–orbit coupling rest on a further run, with no atom moved. All the others leave it out. In our tests on six compounds, our DFT code and VASP differed by 0.01 eV per atom on average in the coupling's effect on the formation energy.", "The hull is built from a list of measured and predicted phases of these elements, in the same method. Most of those were relaxed by a learned potential and then loosely by DFT, which in a few left the potential's cell as it was.", "In our tests the cohesive energies of 22 transition metals missed by 0.4 eV per atom on average, and a compound carries its elements' errors in proportion.", "The states at the Fermi level are averaged over about 0.1 eV.", "A label such as Ir1 counts that element's sites, in the structure's order.", "The formation energy is relative to hcp Mg, fcc Ir, fcc Al and diamond Si.", "Our list of phases has no other structure of this formula, so none was compared."], "structure": {"cell": {"a": 9.529, "c": 3.239}, "sites": [["Mg", "4g", 0.1716, 0.6716, 0], ["Ir", "2c", 0, 0.5, 0.5], ["Ir", "8j", 0.072, 0.2029, 0.5], ["Al", "2a", 0, 0, 0], ["Si", "4g", 0.3703, 0.8703, 0]], "relaxed_in": "r²SCAN", "before_relaxation": {"source": "a calculated one from the Alexandria database", "space_group": "P4/mbm", "cell": {"a": 9.514, "c": 3.331}, "sites": [["Mg", "4g", 0.1714, 0.6714, 0], ["Ir", "2c", 0, 0.5, 0.5], ["Ir", "8j", 0.0722, 0.2028, 0.5], ["Al", "2a", 0, 0, 0], ["Si", "4g", 0.3701, 0.8701, 0]]}}, "values": {"formation_energy_eV_per_atom": -0.665, "energy_above_hull_meV_per_atom": 80, "cohesive_energy_eV_per_atom": 5.86, "band_gap_eV": 0.0, "states_at_fermi_level_per_eV_per_atom": 0.3, "unenhanced_sommerfeld_coefficient_mJ_per_K2_per_mol_of_atoms": 0.7, "density_g_per_cm3": 12.34, "volume_Å3_per_atom": 14.7, "magnetic_order": "none", "formation_energy_with_spin_orbit_eV_per_atom": -0.638, "band_gap_with_spin_orbit_eV": 0.0, "states_at_fermi_level_with_spin_orbit_per_eV_per_atom": 0.3, "dimensions_of_bonding": 3, "is_polar": false, "nearest_neighbours_Å": {"Ir–Si": 2.34, "Ir–Al": 2.61, "Mg–Si": 2.68}, "neighbours": {"Mg": "3 Si (1 at 2.68 and 2 at 2.90 Å), 10 Ir (2 at 2.82, 4 at 2.95 and 4 at 3.07 Å) and 2 Mg at 3.24 Å", "Ir1": "4 Si at 2.38 Å, 4 Mg at 2.82 Å and 4 Ir at 2.91 Å", "Ir2": "2 Si at 2.34 Å (88° apart), 2 Al at 2.61 Å, 4 Ir (2 at 2.90, 1 at 2.91 and 1 at 3.03 Å) and 4 Mg (2 at 2.95 and 2 at 3.07 Å)", "Al": "8 Ir at 2.61 Å [cube]", "Si": "6 Ir (4 at 2.34 and 2 at 2.38 Å) and 3 Mg (1 at 2.68 and 2 at 2.90 Å)"}, "shortest_distances_of_other_pairs_Å": {"Al–Al": 3.24, "Si–Si": 3.24, "Mg–Al": 3.53, "Al–Si": 3.74}, "lowest_mixture_of_other_formulas": [{"formula": "Mg4Ir13Si9", "space_group": "Pmmn", "share_of_atoms": 0.433, "formation_energy_eV_per_atom": -0.713, "structure_is_by_analogy": true}, {"formula": "Mg2Ir3Si", "space_group": "Cmmm", "share_of_atoms": 0.3, "formation_energy_eV_per_atom": -0.611, "structure_is_by_analogy": true}, {"formula": "MgIr4Al3", "space_group": "P4/mmm", "share_of_atoms": 0.267, "formation_energy_eV_per_atom": -0.949, "structure_is_from": "Alexandria"}], "energy_above_that_mixture_meV_per_atom": 80}, "notes_on_the_results": {"notes": ["No lower state came from starting with parallel spins. The first, coarse run had moments, which died in the relaxation.", "Its electrons could fill whole bands, but these overlap the next by at least 0.99 eV."]}, "run_times": {"relaxation_and_ground_state": ["The learned potential PET-MAD, first guess at the structure, which DFT may not use (20 atoms): 10 s on 4 vCPUs (Intel Xeon).", "Our DFT code, r²SCAN single point, 4 runs (20 atoms): from 20 s (108 k-points, light settings) to 62 s (108 k-points, spin-polarised, light settings) on 4 vCPUs (Intel Xeon), summing to 2.7 min.", "Our DFT code, r²SCAN single point (20 atoms, 288 k-points): 21 s on 16 vCPUs (Intel Xeon).", "Our DFT code, r²SCAN relaxation, 2 runs (20 atoms, 126 k-points, spin-polarised, 7 steps): 21 to 51 s each on 16 vCPUs (Intel Xeon).", "Our DFT code, r²SCAN single point with band energies (20 atoms, 144 k-points, bands at 108 k-points): 17 s on 16 vCPUs (Intel Xeon).", "Our DFT code, r²SCAN single point with density of states (20 atoms, 81 k-points, 648-point k-mesh for the density of states): 16 s on 16 vCPUs (Intel Xeon).", "Our DFT code, r²SCAN+SOC single point with density of states (20 atoms, 81 k-points, 648-point k-mesh for the density of states): 52 s on 16 vCPUs (Intel Xeon).", "Together these used 59 vCPU-minutes."]}}